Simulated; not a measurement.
{"material": "amorphous Sb₃₄Te₃₆S₃₀", "family": "selector and phase-change alloys", "design": {"base": "Sb", "second": "S", "second_percent": 30, "third": "Te", "third_percent": 36, "fourth": null, "fourth_percent": 0}, "nominal_atomic_percent": {"S": 30.0, "Sb": 34.0, "Te": 36.0}, "method": "One cell of this glass, which learned potentials quenched from the melt and DFT then relaxed. One cell's values scatter about the glass's. The melts were cooled under a load, which was chosen to bring six trial glasses near their measured densities. So fast a quench leaves more disorder than a real glass has, and the composition may really crystallise or unmix. VASP then calculated the cells in r²SCAN+rVV10 at one k-point, without spin. A cell counts as relaxed if no force is over 0.15 eV/Å. A learned potential proposes how the ions follow a strain or a field, and directions in which it slides are pinned. That can leave one cell's modulus a fifth too high. The moduli are Voigt's averages, an upper bound. Neighbours are counted within 0.4 Å of the sum of their covalent radii but not across four-membered rings, and their means are over the atoms. The mean bond length averages each kind of bond's median. The formation energy is from the elements' crystals and molecules, whose runs had their own cutoff and k-meshes, with no correction. The electrons' responses are plain r²SCAN's. The spectrum is of independent electrons on a finer mesh, with the empty bands raised by HSE06's shift. Tauc's line is fitted where α is 100,000 to 400,000 per cm. The index is at 1550 nm, from that spectrum alone. The index leaves out the defects' absorption, below the Tauc gap or under 0.25 eV in r²SCAN. A nearly gapless cell's index can be a fifth from the others'.", "check_against_measurements": {"summary": "Against measurements on chalcogenide films and glasses, this method's mean error, and its root-mean-square error in a change, were: density 3% low and 4% (32 cases, and 1 with no value); Young's modulus 14% low and 20% (32 cases); index 7% high and 11% (18 cases); dielectric constant κ 4% high and 24% (8 cases, and 2 with no value); Tauc gap 22% low and 29% (27 cases). Over amorphous materials of all sorts, they were 1% high and 2% for 50 bond lengths, and 1% high and 13% for 53 coordination numbers. Between like materials the Tauc gap did no better than predicting no change. There were too few cases to judge dielectric constant κ. No formation energy or thermal conductivity was compared.", "properties": {"density": {"bar": "met", "least_change_taken_as_resolved": "10%"}, "Young's modulus": {"bar": "missed, with an error in a change of 20%, against a bar of 13% and 44% for predicting no change", "least_change_taken_as_resolved": "22%"}, "refractive index": {"bar": "missed, with an error in a change of 11%, against a bar of 3.5% and 22% for predicting no change", "least_change_taken_as_resolved": "13%"}, "mean bond length": {"bar": "missed, with an error in a change of 2.7% among films, against a bar of 2% and 22% for predicting no change", "least_change_taken_as_resolved": "4%"}, "mean coordination number": {"bar": "missed, with an error in a change of 13% (15% among films), against a bar of 10% and 69% for predicting no change", "least_change_taken_as_resolved": "17%"}}, "failed": {"Tauc gap, between like materials": "an error in a change of 29%, against a bar of 9% and 24% for predicting no change"}}, "atoms_in_the_cell": {"S": 30, "Sb": 34, "Te": 36}, "density_g_per_cm3": 5.037, "youngs_modulus_gpa": 18.776, "mean_coordination": 2.46, "mean_bond_length_angstrom": 2.678, "formation_energy_ev_per_atom": -0.087, "refractive_index": 4.011, "tauc_gap_ev": 0.963, "bulk_modulus_gpa": 15.18, "shear_modulus_gpa": 7.256, "hse06_gap_between_levels_at_gamma_ev": 0.703, "failures": ["It gave no response to a field. The electrons didn't reach self-consistency."], "structure_from_the_learned_potential": {"cubic_cell_side_angstrom": 14.527, "positions_angstrom": {"S": [[14.085, 5.023, 5.293], [1.338, 10.146, 5.845], [4.242, 2.425, 14.015], [12.484, 14.369, 5.67], [0.726, 1.373, 11.663], [7.751, 11.064, 1.639], [11.007, 11.908, 3.426], [10.986, 5.541, 0.699], [14.12, 9.935, 11.573], [2.109, 12.639, 10.755], [2.929, 9.182, 11.032], [7.69, 3.811, 0.778], [0.471, 12.629, 3.359], [10.64, 13.82, 13.743], [13.178, 13.275, 11.159], [13.166, 3.659, 12.471], [14.096, 0.713, 0.003], [4.102, 0.701, 10.661], [10.696, 9.322, 1.295], [7.785, 9.469, 8.484], [1.627, 7.417, 8.272], [7.657, 11.949, 5.076], [6.077, 12.08, 10.543], [2.051, 9.776, 0.988], [9.663, 11.149, 10.876], [11.584, 8.083, 6.802], [9.328, 5.815, 8.339], [13.649, 11.698, 0.109], [11.018, 8.528, 12.687], [1.04, 1.738, 5.336]], "Sb": [[6.418, 1.639, 0.419], [5.167, 2.767, 11.661], [1.542, 2.071, 9.435], [13.096, 2.294, 5.816], [5.633, 9.665, 9.963], [12.363, 11.361, 12.571], [11.731, 0.564, 11.898], [9.278, 8.687, 10.722], [11.404, 5.624, 7.044], [9.073, 3.494, 4.037], [8.609, 11.853, 8.77], [13.997, 11.775, 5.491], [9.469, 3.406, 9.083], [4.508, 9.91, 1.224], [9.794, 13.376, 5.018], [0.991, 4.021, 13.055], [1.799, 9.883, 8.736], [2.579, 14.423, 12.38], [1.424, 7.499, 1.645], [1.88, 4.053, 4.779], [3.848, 6.935, 7.32], [9.961, 3.442, 14.335], [12.532, 13.911, 8.201], [12.434, 13.66, 0.949], [12.847, 5.212, 2.995], [2.588, 13.383, 4.267], [12.288, 5.979, 12.458], [9.498, 7.723, 14.464], [0.201, 1.411, 2.323], [1.767, 10.852, 12.401], [6.657, 12.833, 2.999], [9.337, 10.082, 3.276], [0.384, 7.853, 5.536], [7.314, 11.932, 12.675]], "Te": [[4.804, 12.249, 14.19], [10.369, 6.156, 4.34], [6.479, 5.62, 12.512], [8.773, 0.443, 2.788], [7.149, 9.119, 12.813], [0.52, 6.91, 13.419], [7.19, 6.769, 6.219], [3.934, 6.597, 13.387], [7.52, 1.205, 12.411], [2.314, 4.55, 10.548], [9.825, 0.16, 9.792], [3.404, 4.13, 7.285], [12.267, 8.848, 9.039], [1.159, 3.998, 1.766], [5.95, 0.935, 5.045], [4.313, 10.382, 7.562], [3.104, 0.245, 1.862], [6.509, 4.225, 5.291], [2.95, 7.172, 4.526], [13.148, 6.241, 9.728], [4.234, 11.07, 3.829], [6.609, 3.248, 8.889], [9.583, 4.831, 11.871], [6.409, 8.427, 4.091], [4.395, 2.39, 3.233], [11.956, 2.43, 2.871], [13.648, 8.428, 2.968], [6.132, 6.318, 9.863], [0.766, 13.108, 7.584], [7.031, 6.632, 2.152], [13.255, 2.428, 8.816], [4.526, 5.638, 1.374], [4.276, 0.349, 7.208], [9.917, 2.268, 6.409], [6.782, 0.447, 8.357], [11.044, 11.402, 7.333]]}}, "structure_relaxed_by_dft": {"cubic_cell_side_angstrom": 14.73, "positions_angstrom": {"S": [[14.25, 4.979, 5.408], [1.318, 10.212, 5.8], [4.574, 2.588, 14.485], [12.67, 14.452, 5.847], [0.834, 1.576, 11.889], [7.848, 11.251, 1.492], [11.097, 11.835, 3.476], [11.251, 5.653, 0.583], [14.638, 10.343, 11.334], [2.427, 13.188, 10.808], [3.074, 9.46, 10.991], [8.036, 3.953, 0.947], [0.475, 12.806, 3.424], [10.909, 13.684, 13.818], [13.566, 13.636, 11.322], [13.233, 3.723, 12.673], [14.148, 0.654, 14.672], [4.307, 1.287, 10.992], [10.8, 9.272, 1.361], [7.899, 9.631, 8.569], [1.713, 7.494, 8.104], [7.72, 12.161, 4.969], [6.028, 12.15, 10.721], [2.003, 10.036, 0.839], [9.705, 11.196, 11.072], [11.495, 8.115, 6.947], [9.506, 5.612, 8.549], [13.954, 11.748, 14.567], [10.998, 8.658, 12.88], [0.973, 1.611, 5.41]], "Sb": [[6.769, 1.799, 0.883], [5.754, 2.793, 12.311], [1.537, 2.321, 9.611], [13.286, 2.166, 5.928], [5.599, 9.737, 10.071], [12.761, 11.533, 12.428], [11.915, 0.519, 12.16], [9.377, 8.735, 10.805], [11.629, 5.68, 7.326], [9.222, 3.594, 4.341], [8.674, 11.962, 8.96], [14.19, 11.956, 5.54], [9.799, 3.169, 9.321], [4.457, 10.082, 1.127], [9.903, 13.413, 4.996], [0.844, 4.329, 13.136], [1.842, 10.022, 8.467], [2.75, 0.175, 12.548], [1.408, 7.686, 1.314], [1.824, 3.936, 4.873], [3.832, 6.912, 7.019], [10.186, 3.511, 14.507], [12.742, 13.996, 8.376], [12.675, 13.595, 0.837], [13.139, 5.118, 3.121], [2.64, 13.515, 4.26], [12.278, 6.019, 12.509], [9.651, 7.631, 14.702], [0.03, 1.382, 2.271], [2.002, 11.238, 12.317], [6.822, 13.089, 2.824], [9.31, 10.154, 3.17], [0.308, 7.902, 5.459], [7.179, 12.007, 12.835]], "Te": [[4.825, 12.5, 14.432], [10.613, 6.122, 4.532], [6.04, 6.307, 12.372], [9.025, 0.292, 2.601], [7.062, 9.104, 12.956], [0.31, 7.222, 13.382], [7.632, 6.928, 6.616], [3.799, 6.662, 14.337], [7.849, 0.993, 13.078], [1.676, 4.98, 10.496], [9.975, 0.025, 10.11], [3.536, 4.094, 7.304], [12.059, 9.004, 9.174], [1.059, 3.965, 1.796], [6.048, 0.901, 5.042], [4.474, 10.473, 7.557], [3.188, 0.305, 1.911], [6.774, 4.52, 5.566], [2.733, 7.073, 4.262], [13.452, 6.62, 9.826], [4.307, 11.248, 3.738], [6.945, 2.995, 9.249], [9.521, 4.856, 12.101], [6.215, 8.618, 4.825], [4.368, 2.356, 3.382], [12.091, 2.374, 2.989], [13.865, 8.394, 2.849], [5.871, 6.583, 9.681], [0.795, 13.185, 7.668], [7.043, 7.45, 2.492], [13.446, 2.27, 8.976], [5.055, 5.637, 1.799], [4.464, 0.306, 7.266], [10.041, 2.096, 6.596], [6.863, 0.306, 8.58], [10.975, 11.596, 7.316]]}}, "run_times": ["melt and quench on a learned NEP in LAMMPS, and an anneal on PET-MAD-S 1.6, 6 runs (100 atoms): 903 to 1,024 s each on 4 vCPUs (AMD EPYC).", "r²SCAN+rVV10 relaxation in VASP, 6 runs (100 atoms): 1,187 to 2,370 s each on 16 vCPUs (AMD EPYC, Intel Xeon).", "r²SCAN response to a field in VASP, with no result: 3,949 s on 16 vCPUs (Intel Xeon).", "r²SCAN+rVV10 elastic constants in VASP, 6 runs (100 atoms): 1,019 to 1,588 s each on 16 vCPUs (AMD EPYC, Intel Xeon).", "HSE06 levels in VASP, 4 runs (100 atoms): 169 to 286 s each on 16 vCPUs (AMD EPYC).", "r²SCAN optical spectrum in VASP, 4 runs (100 atoms): 655 to 987 s each on 16 vCPUs (AMD EPYC).", "r²SCAN response to a field in VASP, 3 runs (100 atoms): 1,729 to 3,019 s each on 16 vCPUs (AMD EPYC, Intel Xeon).", "r²SCAN+rVV10 force constants in VASP, 3 runs (100 atoms): 792 to 1,407 s each on 16 vCPUs (AMD EPYC)."]}